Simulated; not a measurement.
{"formula": "ZnS", "space_group": "F-43m", "property": "a dopant's or impurity's charge states, levels and formation energy", "of": {"defect": "Er on Zn's site"}, "series": ["Guests on Zn's site in ZnS (F-43m)", "Er on Zn's site in different crystals"], "results": {"r²SCAN": {"method": {"name": "r²SCAN supercell at one k-point, searched from several starting structures in PBEsol, corrected for its size, and set against HSE06's band edges, with the energies of the states that are stable or nearly so from a larger supercell of 128 atoms, with the 4f electrons of Er held in the core, as many as Er³⁺ has", "program": "VASP 6.6.1 for the supercells and the alignment of the band edges, and our DFT code for the host's permittivities, gap in HSE06 and competing phases, with our own scripts for the search, the relaxations and the size correction", "known_error": "As it's run here, 16 levels of single donors were 0.12 eV from measured ones on average, or 39% of their mean depth. It gave no value for 4 more, which may be the harder ones. The tests of the method as it's run here weren't blind: the calculation, and our rules for which values count, were refined after results on those cases had been seen, though nothing was fitted to them. With earlier builds and no larger supercell, a blind test missed our pass mark on 20 donors, whose depths were 0.15 eV from measured ones on average (75% of the mean depth). Any level at which the 4f shell of Er gains or loses an electron is missing, and so is any charge that needs one. Formation energies were checked only for 8 interstitial 3d metals in Si, and were 0.43 eV (16%) from measured ones on average, and mostly too low.", "formation_energies": "They are VASP's, all raised by 0.13 eV, which is our DFT code's difference from it on single points at a charge of +1, each with its own elements. That is because VASP's PAW files here are lighter."}, "values": {"host_band_gap_in_HSE06_eV": 3.38, "stable_charges": [1, 0], "transition_levels": [{"charges": "+1/0", "rests_on": "a hydrogen-like model with r²SCAN's band mass", "above_valence_band_eV": 3.34, "below_conduction_band_eV": 0.04, "kind": "shallow donor"}], "formation_energy_with_fermi_level_at_valence_band_top_eV": {"+1": -0.56, "0": 2.78, "-1": 6.25}, "formation_energy_with_fermi_level_in_mid_gap_eV": 1.13, "growth_for_these_energies": {"favours_the_defect": "most", "chemical_potentials_from_elements_at_0_K_eV": {"Er": -2.94, "Zn": 0.0}, "in_equilibrium_with": ["elemental Zn", "solid Er₂S₃ (structure by analogy)"]}}, "bader_charges": {"method": "Bader's partition of r²SCAN's density in our DFT code, on VASP's structures and spins, in units of e. They are usually much smaller than formal charges.", "by_the_cell's_charge": {"+1": {"guest": 1.92, "atom_that_it_replaces": 0.97, "nearest_neighbours": [{"element": "S", "count": 4, "mean_charge": -1.07, "in_the_perfect_crystal": -0.97}]}}}, "second_code": {"method": "Our DFT code repeated the stable states in r²SCAN as single points on VASP's structures and spins, with its own PAW files and its own energies of the elements. It then searched each for a lower electronic state, with the spin free and the atoms held. The structures, the band edges, any change in a larger supercell and any hydrogen-like estimate are taken from the first calculation, so those aren't checked.", "formation_energy_from_the_elements_in_mid_gap": {"VASP_eV": -1.93, "dft_eV": -1.81, "difference_as_percent": 6.5}, "search_by_charge": {"+1": "It found no state more than 0.05 eV lower."}}}, "HSE06": {"method": {"name": "HSE06 supercell at one k-point, with the atoms relaxed from where r²SCAN left them after a search in PBEsol, and corrected for its size, with r²SCAN's changes of energy in a larger supercell of 128 atoms, with the 4f electrons of Er held in the core, as many as Er³⁺ has", "program": "Our DFT code, after the semilocal runs in VASP 6.6.1, with our own scripts for the search, the relaxations and the size correction", "known_error": "As it's run here, 19 levels of single donors were 0.10 eV from measured ones on average, or 32% of their mean depth. It gave no value for 1 more, which may be the harder ones. The tests of the method as it's run here weren't blind: the calculation, and our rules for which values count, were refined after results on those cases had been seen, though nothing was fitted to them. With an earlier build of VASP, no larger supercell and the atoms held, a blind test missed our pass mark on 20 donors, whose depths were 0.13 eV from measured ones on average (59% of the mean depth). Any level at which the 4f shell of Er gains or loses an electron is missing, and so is any charge that needs one."}, "values": {"host_band_gap_eV": 3.38, "stable_charges": [1, 0], "transition_levels": [{"charges": "+1/0", "rests_on": "a hydrogen-like model with r²SCAN's band mass", "above_valence_band_eV": 3.34, "below_conduction_band_eV": 0.04, "kind": "shallow donor"}]}}, "DD-RSH-CAM": {"method": {"name": "DD-RSH-CAM supercell at one k-point, with the atoms relaxed from where r²SCAN left them after a search in PBEsol, and corrected for its size, with r²SCAN's changes of energy in a larger supercell of 128 atoms, with the 4f electrons of Er held in the core, as many as Er³⁺ has", "program": "Our DFT code, after the semilocal runs in VASP 6.6.1, with our own scripts for the search, the relaxations and the size correction", "known_error": "As it's run here, 20 levels of single donors were 0.15 eV from measured ones on average, or 50% of their mean depth, and mostly too deep. The tests of the method as it's run here weren't blind: the calculation, and our rules for which values count, were refined after results on those cases had been seen, though nothing was fitted to them. With an earlier build of VASP, no larger supercell and the atoms held, a blind test missed our pass mark on 17 donors, whose depths were 0.19 eV from measured ones on average (79% of the mean depth). Any level at which the 4f shell of Er gains or loses an electron is missing, and so is any charge that needs one."}, "values": {"host_band_gap_eV": 4.09, "stable_charges": [1, -1], "further_charges_may_be_stable": true, "transition_levels": [{"charges": "+1/-1", "above_valence_band_eV": 4.03, "below_conduction_band_eV": 0.06}]}}}, "agreement": "The functionals r²SCAN, HSE06 and DD-RSH-CAM agree that this defect can turn positive (a donor level), but not on whether it can also turn negative (an acceptor level): in r²SCAN and HSE06 it is stable at a charge of +1 and 0; in DD-RSH-CAM at +1 and −1. A level counts here however deep it is, and needn't dope the crystal. Further charges may be stable in DD-RSH-CAM. The one level that can be compared is (+1/0): r²SCAN and HSE06 make it shallow by the same hydrogen-like model, and differ by under 1% of the gap. These results aren't independent: the hybrids start from r²SCAN's structures and spins, or from each other's, and try no other charge, and r²SCAN takes HSE06's band edges.", "formation_energy_from_the_elements_in_mid_gap": {"about": "The guest comes from its element at 0 K, and any atom that it replaces returns to its own, so no compound limits their chemical potentials. The Fermi level is in the middle of HSE06's gap, and each method has its own lowest charge there. The elements have r²SCAN's structures and magnetic orders in each method, but for weak moments and moves worth under 0.05 eV, and any change that r²SCAN found in a larger supercell is added in each. Unless it's noted otherwise, the r²SCAN and rev-vdW-DF2 values are VASP's, shifted by our DFT code's difference from it on single points in r²SCAN. The HSE06 value comes from the same code and supercells as its levels, with no dispersion forces. The rev-vdW-DF2 value comes from single points in VASP on r²SCAN's structures and spins, at each charge within 0.5 eV of the lowest in r²SCAN. HSE06's and rev-vdW-DF2's formation energies haven't been checked against measurements. The 4f electrons of Er are held in the core, in the metal too, which may move all these values alike by some tenths of an eV.", "r²SCAN": {"program": "VASP, shifted towards our DFT code", "charge": 1, "energy_eV": -1.81}, "HSE06": {"program": "our DFT code", "charge": 1, "energy_eV": -1.64, "by_charge_with_fermi_level_at_valence_band_top_eV": {"+1": -3.33}}, "rev-vdW-DF2": {"program": "VASP, shifted towards our DFT code", "charge": 1, "energy_eV": -1.48}, "agreement": {"on_the_sign": "they agree", "spread_eV": 0.33, "spread_as_percent_of_the_mean_size": 20}}, "explaining_quantities": {"about": "These are for the first supercell, and the charges that came out stable, except those whose energy is only an estimate. Each functional relaxes from the last one's structure, and stops once it's predicted to gain under 8 meV more (16 in r²SCAN, after its first step), so distances may be a few hundredths of an Å off its own minimum, or still the last one's. One k-point can split bonds that should be equal, by as much as 6% for a soft centre in a narrow gap, and so a splitting of that size doesn't show a real distortion. A guest's move off its site may be false too. Orbitals are Kohn–Sham ones at the supercell's one k-point, which misses the band edges, and count from that functional's own valence-band top with no correction for the cell's charge, so they aren't transition levels. The nearest atoms needn't all be bonded.", "host_band_edges_on_r²SCAN's_structure_with_the_mean_potentials_aligned": {"r²SCAN": {"valence_band_top_eV": 0.0, "conduction_band_bottom_eV": 2.7}, "HSE06": {"valence_band_top_eV": -0.45, "conduction_band_bottom_eV": 2.92}}, "host_static_permittivity_in_r²SCAN_principal_values": [8.5, 8.5, 8.5], "r²SCAN": {"moments_and_shares": "within VASP's atomic spheres", "nearest_atoms_of_the_replaced_atom_Å": {"S": [2.33, 2.33, 2.34, 2.34]}, "by_charge": {"+1": {"no_atom_moved_in_this_functional": true, "nearest_atoms_Å": {"S": [2.53, 2.53, 2.54, 2.55]}, "guest_off_its_site_Å": 0.12, "largest_move_of_a_host_atom_Å": 0.25, "the_cell's_moment_μB": 0, "highest_filled_orbital": {"eV": -0.17, "percent_on_the_guest": 1}, "lowest_empty_orbital": {"eV": 3.54, "percent_on_the_guest": 28}}}}, "HSE06": {"moments_and_shares": "Hirshfeld's and Voronoi's, in our DFT code", "nearest_atoms_of_the_replaced_atom_Å": {"S": [2.33, 2.33, 2.34, 2.34]}, "by_charge": {"+1": {"nearest_atoms_Å": {"S": [2.55, 2.56, 2.56, 2.56]}, "guest_off_its_site_Å": 0.1, "largest_move_of_a_host_atom_Å": 0.27, "the_cell's_moment_μB": 0, "highest_filled_orbital": {"eV": -0.21, "percent_on_the_guest": 1}, "lowest_empty_orbital": {"eV": 4.25, "percent_on_the_guest": 11}}}}, "DD-RSH-CAM": {"moments_and_shares": "Hirshfeld's and Voronoi's, in our DFT code", "nearest_atoms_of_the_replaced_atom_Å": {"S": [2.33, 2.33, 2.34, 2.34]}, "by_charge": {"+1": {"nearest_atoms_Å": {"S": [2.54, 2.55, 2.55, 2.55]}, "guest_off_its_site_Å": 0.1, "largest_move_of_a_host_atom_Å": 0.26, "the_cell's_moment_μB": 0, "highest_filled_orbital": {"eV": -0.22, "percent_on_the_guest": 0}, "lowest_empty_orbital": {"eV": 4.95, "percent_on_the_guest": 18}}, "-1": {"nearest_atoms_Å": {"S": [2.54, 2.55, 2.57, 2.69], "Zn": [2.89]}, "guest_off_its_site_Å": 0.24, "largest_move_of_a_host_atom_Å": 1.05, "the_cell's_moment_μB": 0, "highest_filled_orbital": {"eV": 2.58, "percent_on_the_guest": 13}, "lowest_empty_orbital": {"eV": 5.03, "percent_on_the_guest": 7}}}}}, "structure": {"host": {"relaxed_in": "r²SCAN", "relaxed_by": "our DFT code", "cell": {"a": 5.39}, "sites": [["Zn", "4a", 0, 0, 0], ["S", "4c", 0.25, 0.25, 0.25]], "starting_structure": "a measured one from the Crystallography Open Database"}, "defect_in_r²SCAN": {"supercell_vectors_Å": [[-8.085, 0.0, 8.085], [0.0, 8.085, 8.085], [-8.085, 8.085, 0.0]], "the_16_nearest_atoms_from_the_guest_by_charge_Å": {"+1": [["S", -1.53, -1.38, 1.46], ["S", 1.47, -1.38, -1.53], ["S", 1.42, 1.56, 1.42], ["S", -1.44, 1.53, -1.44], ["Zn", -0.01, -2.65, 2.73], ["Zn", 2.73, -2.65, -0.01], ["Zn", 2.72, 0.09, 2.71], ["Zn", -2.79, -2.64, -0.06], ["Zn", -0.06, -2.65, -2.79], ["Zn", -2.79, 0.15, 2.71], ["Zn", 2.72, 0.15, -2.79], ["Zn", -2.76, 0.1, -2.77], ["Zn", -0.06, 2.85, 2.7], ["Zn", 2.71, 2.85, -0.07], ["Zn", -2.75, 2.84, 0.0], ["Zn", 0.0, 2.84, -2.75]]}}}, "notes": {"on all the methods": ["Charges from +1 to −1 were calculated, in a supercell of 54 atoms whose images lie 11.4 Å apart. There, at one mean-value k-point, away from Γ, VASP relaxed 47 defect structures with PBEsol, and then, with r²SCAN, the best at each charge that the defect held. A relaxation stops, often at its first step in the second functional, once it is predicted to gain under 4 meV more in the first or 8 meV in the second (16 after its first step), and that gain is counted. One that runs out of steps may have up to 50 meV left. The size correction (after Kumagai and Oba) uses a static permittivity of 8.5. Of the structures in PBEsol, 28 began from random distortions, at charges of +1, 0 and −1, and four of these came to no usable end. Where PBEsol left other forms near the best there, the lowest few were relaxed in r²SCAN too. Last, four in PBEsol began from the best structure of a nearby charge. That stage, with its finds carried to nearby charges, lowered the first supercell's own state by 0.08 eV at −1.", "The 4f electrons of Er are held in the core, so any band edge, level or trapping that they would bring is left out.", "Only the nearest neighbours are listed, so longer bonds may be left out.", "Every value leaves out spin–orbit coupling, which in r²SCAN narrows the host's gap by 0.02 eV (1%).", "The host was relaxed with its symmetry kept. On a coarser k-mesh that both codes took, VASP's gap with the supercell's PAW files differs from our DFT code's in HSE06 by −0.023 eV (−0.7%), and in DD-RSH-CAM by −0.018 eV (−0.4%).", "DD-RSH-CAM's share of exact exchange comes from the electronic permittivity in r²SCAN, and wasn't made self-consistent. Fitted to the screening in the random-phase approximation on r²SCAN's bands, its inverse range is 1.30 Å⁻¹.", "The search can still miss a lower structure. In 91 settled defects of a random sample, twelve further random starting structures at each charge that they held lowered the least energy at some Fermi level by over 0.1 eV in 11, in r²SCAN's first supercell. The median of those falls was 0.4 eV (17% of the gap), and the largest 1.9 eV. Counting unstable charges too, 27 of 424 states fell by over 0.1 eV. This record's values include no such further random structures.", "At a charge of −1, the stage with random starts replaced the search's earlier state, for a gain of under 0.5 eV. That earlier state didn't go on to any larger supercell or hybrid, where it could be the lower. ", "To scale any error here, 0.1 eV is 3% of this crystal's gap in HSE06. The tests and other runs of ours that the methods' notes cite mostly used earlier builds of the programs."], "on r²SCAN": ["Aligned by the mean electrostatic potential, HSE06's valence-band top lies 0.45 eV below r²SCAN's, and its conduction-band bottom 0.22 eV above r²SCAN's, whose gap is 2.70 eV with the supercell's settings. Unless it is said below, a deep level stays put while those edges move, so its depth changes by that edge's shift.", "With r²SCAN, VASP also relaxed the states that are stable or nearly so in a larger supercell, of 128 atoms whose images lie 15.2 Å apart, and corrected them likewise. That changed their energies by −0.02 eV at +1, −0.06 eV at 0 and 0.00 eV at −1. The results include those changes, while the structures are the first cell's. Any other charge takes the change of the nearest one that was repeated. Counting from the valence-band top, the first cell alone gave (+1/0) shallow, about 0.038 eV from the conduction-band bottom by a hydrogen-like model.", "The level (+1/0) is shallow: no deeper state of its electron was found by a search that began in PBEsol, and a hydrogen-like model with a calculated band mass of 0.2 free-electron masses binds it by roughly 0.038 eV. No negative state was found to be stable in the gap (though the crossing (+1/−1) lies only 0.03 eV inside the conduction band).", "At a charge of +1, it has 4 S at 2.54 Å, where Zn had 4 S at 2.33 Å.", "At a charge of −1 it or the atoms near it can rearrange, but the best such structure that was found misses being stable by 0.09 eV where it comes nearest: it has 4 S at 2.54 to 2.67 Å and 1 Zn at 2.81 Å, where Zn had 4 S at 2.33 Å, and one Zn atom has moved 1.2 Å towards the defect's site.", "With the Fermi level less than 0.56 eV above the valence-band top its energy is below zero, so it would form until it had pushed the Fermi level back.", "HSE06 often makes so wide a gap too narrow, by a few tenths of an eV or, in the widest, by over 2 eV, so levels may lie further from one edge or both than is given, and one just inside the true gap may be missed. The edges' error also passes into the formation energies of charged states, and of those with a shallow or localised carrier.", "The chemical potentials rest on energies at 0 K in r²SCAN, by our DFT code, of the elements, the host and any competing phases, each relaxed within its symmetry and searched for lower magnetic states in small cells. Those phases were picked from lists of known and predicted crystals by earlier calculations and learned potentials' estimates, so one may have been missed. Unmeasured cells that seem to be only the host with a little of the guest weren't counted.", "In our DFT code's runs too the 4f electrons of Er were held in the core, which can put a potential that is counted from the metal some tenths of an eV off."], "on HSE06": ["Our DFT code then relaxed the perfect cell and four of the defect's structures in HSE06, on the same lattice. The perfect cell's atoms hardly moved. The valence-band top is the perfect cell's highest level, moved by HSE06's step from its k-point to the true top, and the gap of 3.4 eV is HSE06's by our DFT code.", "At each structure's end our DFT code searched for a lower electronic state, with the net spin free. The atoms were held in that search, so it can miss a state that is lower only once they have moved. For the states that count it found none more than 0.03 eV lower.", "With r²SCAN, VASP also relaxed the states that are stable or nearly so in a larger supercell, of 128 atoms whose images lie 15.2 Å apart, and corrected them likewise. That changed their energies by −0.02 eV at +1, −0.06 eV at 0 and 0.00 eV at −1. HSE06 wasn't run in that cell, and its energies at those charges are given the same changes. Any other charge takes the change of the nearest one that was repeated.", "As the Fermi level rises through the gap, the defect's charge goes from +1 to 0. (+1/0) is shallow: no deeper state of its electron was found, and a hydrogen-like model with a calculated band mass of 0.2 free-electron masses binds it by roughly 0.038 eV. No negative state was found to be stable in the gap (though the crossing (+1/−1) lies only 0.12 eV inside the conduction band).", "Counting from the valence-band top, the study from r²SCAN's energies, in the same gap, has (+1/0) shallow, about 0.038 eV from the conduction-band bottom by a hydrogen-like model.", "At a charge of +1, it has 4 S at 2.56 Å, where Zn had 4 S at 2.33 Å.", "At a charge of −1 it can rearrange, but the best such structure that was found misses being stable by 0.28 eV where it comes nearest: it has 4 S at 2.55 to 2.66 Å and 1 Zn at 2.85 Å, where Zn had 4 S at 2.33 Å, and one Zn atom has moved 1.1 Å towards the defect's site.", "The defect's own relaxation in HSE06 gained 0.00 eV at +1, 0.01 eV at 0 and 0.01 eV at −1.", "A shallow level's depth isn't the hybrid's own, since the model takes the mass and permittivity that the study in r²SCAN used. HSE06 often makes so wide a gap too narrow, by a few tenths of an eV or, in the widest, by over 2 eV, so levels may lie further from one edge or both than is given, and one just inside the true gap may be missed."], "on DD-RSH-CAM": ["Our DFT code then relaxed the perfect cell and four of the defect's structures in DD-RSH-CAM, on the same lattice. The perfect cell's atoms hardly moved. The valence-band top is the perfect cell's highest level, moved by DD-RSH-CAM's step from its k-point to the true top, and the gap of 4.1 eV is DD-RSH-CAM's by our DFT code. DD-RSH-CAM's share of exact exchange falls from 100% at short range to 18% at long range, which is the inverse of the crystal's electronic permittivity, and is half way between at 0.4 Å.", "At each structure's end our DFT code searched for a lower electronic state, with the net spin free. The atoms were held in that search, so it can miss a state that is lower only once they have moved. For the states that count it found none more than 0.03 eV lower.", "With r²SCAN, VASP also relaxed the states that are stable or nearly so in a larger supercell, of 128 atoms whose images lie 15.2 Å apart, and corrected them likewise. That changed their energies by −0.02 eV at +1, −0.06 eV at 0 and 0.00 eV at −1. DD-RSH-CAM wasn't run in that cell, and its energies at those charges are given the same changes. Any other charge takes the change of the nearest one that was repeated.", "As the Fermi level rises through the gap, the defect's charge goes from +1 to −1. (+1/−1) lies 4.03 eV above the valence-band top and 0.06 eV below the conduction-band bottom. It takes more than one electron at once, but there the charge 0 lies 0.02 eV higher, so near that a negative U isn't shown.", "Counting from the valence-band top, the study from r²SCAN's energies, in HSE06's gap of 3.4 eV, has (+1/0) shallow, about 0.038 eV from the conduction-band bottom by a hydrogen-like model.", "At a charge of +1, it has 4 S at 2.55 Å, where Zn had 4 S at 2.33 Å. At a charge of −1, it has 4 S at 2.54 to 2.69 Å and 1 Zn at 2.89 Å, where Zn had 4 S at 2.33 Å, and one Zn atom has moved 1.1 Å towards the defect's site.", "The defect's own relaxation in DD-RSH-CAM gained 0.00 eV at +1, 0.01 eV at 0 and 0.04 eV at −1.", "The level (+1/−1) lies so near the conduction-band bottom that the charge −1 may not be stable.", "This Er has its usual valence at a charge of +1, so at −1 the last electrons may be trapped on the host's atoms beside it."]}, "run_times": ["HSE06 single point, with a search for lower states, in our DFT code (54 atoms): 264 s on 8 vCPUs (Intel Xeon).", "HSE06 relaxation, with a search for lower states, in our DFT code, 5 runs (54 atoms): 171 to 668 s each on 8 vCPUs (AMD EPYC, Intel Xeon).", "HSE06 band edges of the host in our DFT code (2 atoms): 5 s on 16 vCPUs (AMD EPYC).", "DD-RSH-CAM single point, with a search for lower states, in our DFT code (54 atoms): 246 s on 8 vCPUs (AMD EPYC).", "DD-RSH-CAM relaxation, with a search for lower states, in our DFT code, 5 runs (54 atoms): 147 to 1,076 s each on 8 vCPUs (AMD EPYC, Intel Xeon).", "DD-RSH-CAM band edges of the host in our DFT code (2 atoms): 7 s on 16 vCPUs (AMD EPYC).", "HSE06 single point of a reference in our DFT code, 2 runs (2 atoms): 21 to 30 s each on 8 vCPUs (AMD EPYC).", "r²SCAN single point, with a search for lower states, in our DFT code, 2 runs (54 atoms): 65 to 87 s each on 8 vCPUs (Intel Xeon).", "r²SCAN single point of a reference in our DFT code, 2 runs (2 atoms): 5 to 8 s each on 8 vCPUs (AMD EPYC)."]}